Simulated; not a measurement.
{"formula": "Zn2Si2SbAs3", "space_group": "C2", "property": "point defect", "of": {"defect": "P on Si's site"}, "method": {"name": "r²SCAN supercell at one k-point, searched from several starting structures in PBEsol, corrected for its size, and set against HSE06's band edges", "program": "VASP 6.6.1, with our DFT code for the band edges and the permittivity, and pydefect 0.10.1 for the correction"}, "notes": ["Charges from +1 to −1 were calculated, in a supercell of 48 atoms whose images lie 10.6 Å apart. There, at one mean-value k-point, away from Γ, VASP relaxed eleven defect structures with PBEsol, and then, with r²SCAN, the best at each charge that the defect held. A relaxation stops, often at its first step in the second functional, once it is predicted to gain under 4 meV more in the first or 8 meV in the second, and that gain is counted. One that runs out of steps may have up to 50 meV left. The size correction (after Kumagai and Oba) uses a static permittivity of 13.1 to 13.9 by axis."], "caution": "Some of these results are doubtful; see the notes after them.", "values": {"host_band_gap_eV": 1.38, "stable_charges": [1, 0, -1], "transition_levels": [{"charges": "+1/0", "above_valence_band_eV": 0.98, "below_conduction_band_eV": 0.4}, {"charges": "0/-1", "above_valence_band_eV": 1.28, "below_conduction_band_eV": 0.1}], "formation_energy_with_fermi_level_at_valence_band_top_eV": {"+1": 1.14, "0": 2.12, "-1": 3.4}, "formation_energy_with_fermi_level_in_mid_gap_eV": 1.83, "growth_for_these_energies": {"favours_the_defect": "most", "chemical_potentials_from_elements_at_0_K_eV": {"P": -0.66, "Si": 0.0}, "in_equilibrium_with": ["the phases into which the crystal would decompose, in its place", "elemental Sb", "elemental Si", "solid ZnSb₂ (structure by analogy)", "solid ZnSiP₂ from the Materials Project"]}, "unpaired_electrons": {"+1": 0, "0": 1, "-1": 0}, "capture_of_a_carrier": {"charge_before": 0, "captures": "hole", "zero_phonon_line_eV": 0.98, "relaxation_energy_eV": 0.2, "mean_phonon_energy_meV": 23, "huang_rhys_factor": 8.7, "classical_barrier_to_nonradiative_capture_eV": 0.79, "emission_peak_if_radiative_eV": 0.79, "emission_width_at_300_K_eV": 0.24}}, "structure": {"cell": {"a": 12.498, "b": 5.71, "c": 5.738, "beta": 116.67}, "sites": [["Zn", "4c", 0.1306, 0, 0.8673], ["Si", "4c", 0.1291, 0.5255, 0.3906], ["Sb", "2a", 0, 0.2702, 0], ["As", "2b", 0, 0.755, 0.5], ["As", "4c", 0.2499, 0.2658, 0.7359]], "relaxed_in": "r²SCAN", "starting_structure": "a calculated one, made by putting other elements into a structure from the Materials Project or the Crystallography Open Database and relaxing it with the learned potential PET-OMat"}, "ground_state": {"method": "r²SCAN", "program": "our DFT code", "energy_above_hull_meV_per_atom": 32, "magnetic_order": "none"}, "notes_on_the_results": {"notes": ["Aligned by the mean electrostatic potential, HSE06's valence-band top lies 0.21 eV below r²SCAN's, and its conduction-band bottom 0.15 eV above r²SCAN's, whose gap is 1.02 eV with the supercell's settings. These values leave out spin–orbit coupling, which narrows the ground state's gap by 0.09 eV. Unless it is said below, a deep level stays put while those edges move, so its depth changes by that edge's shift.", "At a charge of +1, it has 3 As at 2.35 to 2.40 Å and 1 Sb at 2.56 Å, where Si had 3 As at 2.38 Å and 1 Sb at 2.55 Å. At a charge of 0, with one unpaired electron and 72% of the atoms' spin on three As and one P, it has 3 As at 2.40 to 2.47 Å and 1 Sb at 2.57 Å, where Si had 3 As at 2.38 Å and 1 Sb at 2.55 Å. At a charge of −1, it has 3 As at 2.45 to 2.53 Å and 1 Sb at 2.58 Å, where Si had 3 As at 2.38 Å and 1 Sb at 2.55 Å.", "These energies put the crystal 32 meV per atom above its competing phases of other formulas, so it is taken as level with them, which narrows the chemical potentials' range or fixes them.", "At a charge of 0 the defect can capture a hole from the valence-band top, which frees 0.98 eV. The atoms then move, by 3.1 amu^½ Å in mass-weighted distance, and give 0.20 eV to phonons, so the emission peaks at 0.79 eV. By the forces that set off that motion, the phonons' mean energy is 23 meV, and so the Huang–Rhys factor is 8.7. That makes the band 0.16 eV wide at half its height in the cold, and 0.24 eV at 300 K. The two states' parabolas cross 0.79 eV up, which is the classical barrier to capture without light. Any error in HSE06's gap passes into these energies. Stiff modes rule the phonons' mean energy, so the Huang–Rhys factor is a lower bound. In our tests in GaN, this method's emission peaks were 0.15 to 0.9 eV too low.", "The level (0/−1) lies inside r²SCAN's own conduction band, and would leave the gap if it moved with that edge to HSE06's. The level (0/−1) lies so near the conduction-band bottom that the charge −1 may not be stable. Only the nearest neighbours are listed, so longer bonds may be left out.", "The remaining notes are on the crystal's structure and ground state.", "Without spin–orbit coupling, a narrow gap in r²SCAN of a compound of Sb, Te, Hg or Tl can be too wide as well as too narrow."], "on_the_method": {"known_error": "Twenty donors' levels were 0.15 eV from measured ones on average, but the seven deeper than 0.1 eV were 0.4 off and the worst 1.4; formation energies were 0.5 eV off for Schottky and Frenkel pairs, nearly all in halides, and a like calculation of neutral oxygen vacancies was 0.8 eV off."}}, "run_times": {"this_property": ["Our DFT code, r²SCAN single point (8 atoms, 48 k-points): 6 s on 4 vCPUs (AMD EPYC 9R45).", "Our DFT code, HSE06 single point with band energies (8 atoms, 75 k-points, bands at 2 k-points): 1.7 min on 16 vCPUs (AMD EPYC).", "Our DFT code, r²SCAN single point with band energies (8 atoms, 5×5×5 k-mesh, bands at 4 k-points): 13 s on 4 vCPUs (Intel Xeon 6975P-C).", "Our DFT code, r²SCAN DFPT Γ-point phonons, permittivity and Born charges with their ground state (8 atoms, 128 k-points, 432-point k-mesh for the density and further k-points of its own for the field's response): 4.8 min on 16 vCPUs (AMD EPYC).", "pydefect, finite-size charge corrections, 12 runs: 2 to 3 s each on 4 vCPUs (AMD EPYC), summing to 33 s.", "Its runs, timed or not, include those on the perfect crystal, and any on an element, but not those behind its hull of competing phases."]}}